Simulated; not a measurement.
{"formula": "Ba4Pd2Zn3", "space_group": "C2/m", "property": "Bader charges", "method": {"name": "r²SCAN, with Bader's analysis of the density", "program": "our DFT code", "known_error": "In our tests on over 100 crystals, our DFT code's and VASP's mean charges of an element differed by 0.01 e in the median, and by about 0.3 e at most, in perchlorates, where our DFT code's match a calculation with all the electrons."}, "notes": ["Sites are numbered by element in the order of the structure's list, and are given only where an element's atoms differ by 0.05 e or more.", "A Bader charge is not an oxidation state: in a salt it's usually smaller, and in an alloy it also counts how the atoms share the space.", "Our own script averages the atoms' charges, and gives any maximum of the density on a bond between two like atoms of a non-metal or metalloid to those atoms."], "caution": "Some of these results are doubtful; see the notes after them.", "values": {"mean_charges_e": null}, "structure": {"cell": {"a": 17.163, "b": 4.276, "c": 7.923, "beta": 110.05}, "sites": [["Ba", "4i", 0.23, 0, 0.1867], ["Ba", "4i", 0.4233, 0, 0.6083], ["Pd", "4i", 0.4178, 0, 0.0457], ["Zn", "2a", 0, 0, 0], ["Zn", "4i", 0.0906, 0, 0.7709]], "relaxed_in": "r²SCAN", "starting_structure": "a calculated one from the Alexandria database"}, "ground_state": {"method": "r²SCAN", "program": "our DFT code", "energy_above_hull_meV_per_atom": 68, "magnetic_order": "ferromagnetic", "kind_of_order_is_decided_in_this_method": false}, "notes_on_the_results": {"notes": ["A run for this analysis departs from the ground state's: a moment differs by 0.52 μB. So one of the two isn't converged, or they are in different states. For that reason its figures, which follow, don't count as the crystal's values.", "Bader charges, in e, as each element's mean: Ba +0.87, Pd −1.07 and Zn −0.44.", "Where an element's atoms differ, their charges by site are: Ba1 +0.78, Ba2 +0.95, Zn1 −0.07 and Zn2 −0.63.", "The atoms' regions have mean volumes, in Å³, of: Ba 35.7, Pd 26.9 and Zn 25.6.", "The remaining notes are on the crystal's structure and ground state.", "The magnetic order is undecided, since the lowest states are too close to rank with confidence. DFT often gives a metal weak moments that the real one lacks, so this one's may not be real."]}, "run_times": {"this_property": ["Our DFT code, r²SCAN single point with Bader charges, 2 runs (9 atoms, 405 k-points, spin-polarised): 80 s to 1.9 min each on 16 vCPUs (AMD EPYC)."]}}